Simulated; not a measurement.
{"material": "amorphous Si₈₆Ca₁₄ oxynitride with 64% N", "family": "silicate glasses and oxynitrides", "design": {"base": "Si", "second": "Ca", "second_percent": 14, "third": null, "third_percent": 0, "fourth": null, "fourth_percent": 0, "nitrogen": 64}, "nominal_atomic_percent": {"Ca": 5.81, "N": 37.43, "O": 21.06, "Si": 35.7}, "method": "One cell of this glass, which learned potentials quenched from the melt and DFT then relaxed. One cell's values scatter about the glass's. Springs kept the hot anions from pairing. So fast a quench leaves more disorder than a real glass has, and the composition may really crystallise or unmix. VASP then calculated the cells in r²SCAN+rVV10 at one k-point, without spin. A cell counts as relaxed if no force is over 0.15 eV/Å. A learned potential proposes how the ions follow a strain or a field, and directions in which it slides are pinned. That can leave one cell's modulus a fifth too high. The moduli are Voigt's averages, an upper bound. Neighbours are counted within 1.32 times the cation's usual distance to its three nearest anions, and their means are over the cations. The mean bond length averages each kind of bond's median. The formation energy is from the elements' crystals and molecules, whose runs had their own cutoff and k-meshes, with no correction. The electrons' responses are plain r²SCAN's. The spectrum is of independent electrons on a finer mesh, with the empty bands raised by HSE06's shift. Tauc's line is fitted where α is 30,000 to 200,000 per cm, and no gap is given where it ends well below the cells' lowest transitions. The index is at 633 nm, from ε∞ in a finite field, with that spectrum's dispersion.", "check_against_measurements": {"summary": "Against measurements on dense films and bulk glasses of oxides and oxynitrides, this method's mean error, and its root-mean-square error in a change, were: density 1% low and 5% (45 cases); Young's modulus 18% low and 21% (29 cases); index 1% high and 3% (34 cases); dielectric constant κ 3% low and 37% (76 cases); Tauc gap 13% low and 23% (31 cases, and 1 with no value). Over amorphous materials of all sorts, they were 1% high and 2% for 50 bond lengths, and 1% high and 13% for 53 coordination numbers. No formation energy or thermal conductivity was compared.", "properties": {"density": {"bar": "met", "least_change_taken_as_resolved": "12%"}, "Young's modulus": {"bar": "missed, with an error in a change of 21% (23% among films), against a bar of 11% and 64% for predicting no change", "least_change_taken_as_resolved": "26%"}, "refractive index": {"bar": "missed, with an error in a change of 4.1% among films, against a bar of 3.5% and 19% for predicting no change", "least_change_taken_as_resolved": "7%"}, "dielectric constant κ": {"bar": "missed, with an error in a change of 37% (45% among films), against a bar of 15% and 90% for predicting no change", "least_change_taken_as_resolved": "45%"}, "Tauc gap": {"bar": "missed, with an error in a change of 23%, against a bar of 9% and 39% for predicting no change", "least_change_taken_as_resolved": "26%"}, "mean bond length": {"bar": "missed, with an error in a change of 2.7% among films, against a bar of 2% and 22% for predicting no change", "least_change_taken_as_resolved": "4%"}, "mean coordination number": {"bar": "missed, with an error in a change of 13% (15% among films), against a bar of 10% and 69% for predicting no change", "least_change_taken_as_resolved": "17%"}}}, "atoms_in_the_cell": {"Ca": 6, "N": 38, "O": 21, "Si": 36}, "density_g_per_cm3": 3.015, "youngs_modulus_gpa": 191.246, "mean_coordination": 4.357, "mean_bond_length_angstrom": 1.864, "formation_energy_ev_per_atom": -1.775, "static_dielectric_constant": 9.691, "refractive_index": 1.907, "tauc_gap_ev": 4.73, "bulk_modulus_gpa": 135.194, "shear_modulus_gpa": 75.637, "electronic_dielectric_constant": 3.546, "hse06_gap_between_levels_at_gamma_ev": 3.948, "failures": [], "structure_from_the_learned_potential": {"cubic_cell_side_angstrom": 10.529, "positions_angstrom": {"Ca": [[1.506, 3.496, 1.644], [1.792, 4.537, 6.273], [7.004, 3.532, 4.36], [6.818, 0.266, 3.463], [0.653, 10.278, 0.147], [7.61, 0.358, 9.761]], "N": [[0.271, 0.266, 3.942], [6.666, 4.957, 8.49], [2.646, 9.166, 3.716], [5.313, 2.433, 3.173], [2.555, 1.039, 9.928], [1.618, 10.41, 6.93], [1.963, 5.792, 8.432], [3.129, 8.487, 8.479], [3.583, 6.888, 3.971], [4.45, 6.367, 9.795], [7.074, 9.541, 1.456], [8.839, 2.082, 0.458], [3.539, 2.706, 1.224], [4.0, 9.267, 6.095], [10.272, 8.765, 5.551], [8.318, 6.854, 8.734], [0.346, 8.265, 8.132], [8.877, 2.699, 8.282], [0.158, 6.832, 10.377], [0.123, 2.04, 6.034], [4.098, 0.805, 7.887], [2.673, 1.426, 4.644], [10.448, 3.1, 3.455], [9.074, 9.15, 10.109], [4.694, 5.088, 2.156], [10.208, 9.058, 1.995], [8.861, 7.088, 1.63], [6.149, 3.299, 0.358], [7.837, 6.883, 5.963], [6.285, 2.478, 8.038], [8.158, 4.145, 6.228], [8.042, 4.355, 2.242], [0.467, 3.827, 9.948], [2.038, 7.318, 6.117], [5.775, 7.774, 7.562], [3.929, 3.642, 8.99], [6.635, 6.261, 0.639], [4.515, 7.929, 1.606]], "O": [[9.044, 5.474, 4.117], [2.366, 5.206, 0.278], [9.365, 0.017, 7.305], [0.21, 5.394, 2.133], [0.298, 7.399, 3.747], [5.478, 8.969, 9.859], [4.614, 0.095, 1.19], [6.323, 10.508, 6.792], [6.188, 8.725, 4.909], [8.355, 1.533, 4.387], [6.861, 6.768, 3.323], [2.298, 2.501, 7.286], [10.423, 5.91, 6.11], [3.332, 4.014, 4.377], [0.124, 1.356, 8.973], [2.133, 0.565, 1.956], [8.417, 8.877, 3.926], [5.543, 5.124, 4.926], [8.495, 4.575, 10.284], [5.083, 2.151, 5.675], [1.829, 7.426, 1.713]], "Si": [[0.088, 9.524, 6.978], [0.479, 7.289, 5.369], [9.669, 4.47, 2.976], [4.086, 2.481, 4.362], [7.878, 3.42, 0.786], [10.099, 9.133, 3.77], [3.268, 5.187, 9.445], [3.326, 1.113, 0.886], [7.411, 7.726, 4.502], [8.633, 8.774, 1.219], [3.174, 9.923, 7.475], [8.855, 5.507, 5.707], [5.625, 3.581, 9.22], [4.945, 3.351, 1.741], [5.447, 1.364, 7.05], [0.123, 7.128, 1.707], [0.924, 5.401, 9.935], [7.623, 6.082, 2.046], [9.864, 1.574, 7.511], [5.63, 9.056, 6.393], [9.702, 7.795, 9.346], [9.854, 2.67, 9.73], [1.866, 7.435, 7.887], [4.676, 7.867, 8.96], [1.725, 1.415, 6.127], [4.379, 5.359, 3.896], [9.959, 1.761, 4.359], [4.975, 6.364, 0.986], [3.081, 7.876, 2.602], [5.476, 9.243, 0.977], [3.146, 8.17, 5.063], [3.106, 2.023, 8.708], [7.122, 6.724, 7.506], [1.946, 0.214, 3.553], [7.553, 5.776, 9.814], [7.608, 3.589, 7.649]]}}, "structure_relaxed_by_dft": {"cubic_cell_side_angstrom": 10.529, "positions_angstrom": {"Ca": [[1.495, 3.474, 1.619], [1.752, 4.491, 6.241], [7.038, 3.548, 4.374], [6.82, 0.294, 3.441], [0.658, 10.277, 0.158], [7.632, 0.347, 9.707]], "N": [[0.288, 0.273, 3.96], [6.638, 4.945, 8.508], [2.672, 9.179, 3.718], [5.349, 2.461, 3.185], [2.538, 1.046, 9.95], [1.605, 10.411, 6.935], [1.952, 5.781, 8.426], [3.116, 8.48, 8.488], [3.591, 6.894, 3.969], [4.445, 6.361, 9.794], [7.084, 9.561, 1.433], [8.838, 2.074, 0.472], [3.533, 2.7, 1.27], [3.997, 9.28, 6.103], [10.29, 8.757, 5.527], [8.321, 6.836, 8.725], [0.332, 8.246, 8.114], [8.851, 2.667, 8.28], [0.15, 6.821, 10.385], [0.124, 2.058, 6.039], [4.075, 0.811, 7.893], [2.69, 1.43, 4.651], [10.47, 3.111, 3.46], [9.077, 9.144, 10.102], [4.692, 5.092, 2.156], [10.202, 9.092, 2.001], [8.878, 7.103, 1.656], [6.141, 3.294, 0.369], [7.85, 6.909, 5.954], [6.27, 2.48, 8.05], [8.161, 4.175, 6.26], [8.05, 4.357, 2.238], [0.464, 3.806, 9.921], [2.05, 7.316, 6.11], [5.76, 7.762, 7.559], [3.914, 3.633, 9.011], [6.644, 6.262, 0.639], [4.525, 7.937, 1.598]], "O": [[9.031, 5.457, 4.119], [2.352, 5.186, 0.281], [9.356, 0.011, 7.273], [0.224, 5.387, 2.133], [0.302, 7.402, 3.708], [5.471, 8.975, 9.854], [4.616, 0.102, 1.205], [6.325, 10.49, 6.846], [6.178, 8.734, 4.911], [8.369, 1.547, 4.384], [6.864, 6.791, 3.315], [2.284, 2.505, 7.297], [10.436, 5.911, 6.086], [3.354, 4.018, 4.402], [0.093, 1.327, 8.988], [2.121, 0.567, 1.958], [8.407, 8.915, 3.924], [5.565, 5.133, 4.922], [8.481, 4.556, 10.267], [5.122, 2.118, 5.671], [1.839, 7.451, 1.702]], "Si": [[0.084, 9.513, 6.964], [0.505, 7.287, 5.337], [9.672, 4.469, 2.974], [4.114, 2.483, 4.372], [7.868, 3.413, 0.791], [10.094, 9.156, 3.767], [3.259, 5.185, 9.446], [3.324, 1.115, 0.9], [7.41, 7.749, 4.495], [8.64, 8.784, 1.216], [3.162, 9.924, 7.485], [8.858, 5.525, 5.711], [5.609, 3.578, 9.238], [4.944, 3.355, 1.75], [5.443, 1.353, 7.075], [0.138, 7.125, 1.734], [0.91, 5.388, 9.934], [7.632, 6.094, 2.044], [9.862, 1.564, 7.505], [5.625, 9.056, 6.398], [9.706, 7.785, 9.343], [9.833, 2.659, 9.727], [1.858, 7.425, 7.881], [4.667, 7.861, 8.96], [1.724, 1.412, 6.129], [4.386, 5.365, 3.895], [9.976, 1.77, 4.365], [4.981, 6.367, 0.985], [3.097, 7.887, 2.597], [5.483, 9.253, 0.971], [3.163, 8.173, 5.067], [3.091, 2.028, 8.723], [7.127, 6.744, 7.494], [1.96, 0.223, 3.562], [7.539, 5.766, 9.806], [7.593, 3.593, 7.663]]}}, "run_times": ["melt and quench on the learned potential PET-MAD-S 1.6 (with VASP's single points, to correct its pressure), 6 runs (97 to 101 atoms): 4,890 to 7,590 s each on 4 vCPUs (AMD EPYC, Intel Xeon).", "r²SCAN+rVV10 relaxation in VASP, 6 runs (97 to 101 atoms): 204 to 610 s each on 16 vCPUs (AMD EPYC, Intel Xeon).", "r²SCAN response to a field in VASP, 4 runs (97 to 101 atoms): 793 to 1,338 s each on 16 vCPUs (AMD EPYC, Intel Xeon).", "r²SCAN+rVV10 force constants in VASP, 4 runs (97 to 101 atoms): 364 to 515 s each on 16 vCPUs (AMD EPYC, Intel Xeon).", "r²SCAN+rVV10 elastic constants in VASP, 6 runs (97 to 101 atoms): 708 to 874 s each on 16 vCPUs (AMD EPYC).", "HSE06 levels in VASP, 4 runs (97 to 101 atoms): 126 to 147 s each on 16 vCPUs (AMD EPYC, Intel Xeon).", "r²SCAN optical spectrum in VASP, 4 runs (97 to 101 atoms): 318 to 595 s each on 16 vCPUs (AMD EPYC, Intel Xeon)."]}